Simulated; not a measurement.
{"formula": "Cd2P6O17", "space_group": "P2_1/c", "property": "Bader charges", "method": {"name": "r²SCAN, with Bader's analysis of the density", "program": "our DFT code", "known_error": "In our tests on over 100 crystals, our DFT code's and VASP's mean charges of an element differed by 0.01 e in the median, and by about 0.3 e at most, in perchlorates, where our DFT code's match a calculation with all the electrons."}, "notes": ["Sites are numbered by element in the order of the structure's list, and are given only where an element's atoms differ by 0.05 e or more.", "A Bader charge is not an oxidation state: in a salt it's usually smaller, and in an alloy it also counts how the atoms share the space.", "Our own script averages the atoms' charges, and gives any maximum of the density on a bond between two like atoms of a non-metal or metalloid to those atoms.", "The remaining notes are on the crystal's structure and ground state.", "The gap in r²SCAN is typically 20 to 30% too narrow, by our tests."], "structure": {"cell": {"a": 5.518, "b": 18.145, "c": 7.64, "beta": 111.66}, "sites": [["Cd", "4e", 0.4042, 0.0722, 0.6421], ["P", "4e", 0.0064, 0.0299, 0.1948], ["P", "4e", 0.2123, 0.6773, 0.0269], ["P", "4e", 0.2354, 0.6689, 0.4216], ["O", "2a", 0, 0, 0], ["O", "4e", 0.0115, 0.1178, 0.1578], ["O", "4e", 0.0136, 0.1275, 0.5345], ["O", "4e", 0.1019, 0.7402, 0.4605], ["O", "4e", 0.2392, 0.5117, 0.279], ["O", "4e", 0.2654, 0.0113, 0.3423], ["O", "4e", 0.3228, 0.6875, 0.2538], ["O", "4e", 0.442, 0.6651, 0.9751], ["O", "4e", 0.4503, 0.6396, 0.5841]], "relaxed_in": "r²SCAN", "starting_structure": "a measured one from the Crystallography Open Database"}, "values": {"mean_charges_e": {"Cd": 1.52, "P": 3.88, "O": -1.55}, "charges_of_unlike_sites_e": {"O1": -1.63, "O2": -1.59, "O3": -1.53, "O4": -1.59, "O5": -1.51, "O6": -1.51, "O7": -1.6, "O8": -1.51, "O9": -1.51}, "mean_basin_volumes_Å3": {"Cd": 14.5, "P": 2.9, "O": 16.7}}, "ground_state": {"method": "r²SCAN", "program": "our DFT code", "energy_above_hull_meV_per_atom": 2, "magnetic_order": "none"}, "notes_on_the_results": {"notes": ["The basins leave out 7% of the cell, where the density is under 0.001 electrons per bohr³."]}, "run_times": {"this_property": ["Our DFT code, r²SCAN single point with Bader charges (50 atoms, 60 k-points): 40 s on 16 vCPUs (AMD EPYC)."]}}